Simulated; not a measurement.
{"formula": "K3Sc3CrTe8", "space_group": "R-3m", "property": "orbital make-up of the electronic states", "method": {"name": "r²SCAN+rVV10, with Löwdin's projections of the states", "program": "our DFT code", "known_error": "In our tests on 61 crystals, our DFT code and VASP agreed within 0.05 eV on a centre and 1 point on a share nine times in ten, but another choice of orbitals often changes a share by 10 to 60% of itself, and typically moves a centre by 0.1 eV, or by 0.3 for an early metal's d and 0.7 for a metal's p."}, "notes": ["Our DFT code projects the states on free atoms' orbitals, made orthogonal by Löwdin's method, and our own script averages over energy, so counts and shares are approximate.", "A shell's centre is the mean energy of the middle 80% of its filled states, over all its element's atoms, and its marks are the means around their 10% and 90% points. Its count includes its share of the bonds, so a formally empty shell has one too.", "Energies are from the Fermi level, and states are counted down to −17 eV. A shell may have gaps between its marks, so its centre is a mean and needn't be a level. Weight in a distant band can pull a mark far out, and the centre too.", "Densities of states are of both spins, and are converged to about 5%, except beside narrow peaks and in dips. Those at the Fermi level are averaged over about 0.1 eV, so beside a steep edge they take in its tail.", "The empty d shell of K isn't projected on, though those of Ca, Sr and Ba are. So the other atoms' figures take in part of that weight, and can read up to about a fifth higher than they would beside one of those three.", "The rest of the states lies in shells that aren't named, such as most elements' outer s, or in no orbital, as between the atoms. Most metals' empty p shells aren't projected on, so their neighbours' counts and shares take in part of that weight.", "The d shell of Sc is wide enough to take in part of the neighbours' states, so its weight in the filled states and at the Fermi level can be too high.", "These states are calculated without spin–orbit coupling, which would split Te 5p.", "The remaining notes are on the crystal's structure and ground state.", "r²SCAN+rVV10 can give a metal moments that are too large, or that the real one lacks, and can choose the wrong order."], "values": {"filled_shells": {"K 3p": {"electrons_per_atom": 6.0, "centre_eV": -14.1, "lower_mark_eV": -14.2, "upper_mark_eV": -14.0}, "Sc 3d": {"electrons_per_atom": 1.7, "centre_eV": null, "lower_mark_eV": null, "upper_mark_eV": -0.9}, "Cr 3d": {"electrons_per_atom": 4.8, "centre_eV": -1.71, "lower_mark_eV": -3.2, "upper_mark_eV": -0.8}, "Te 5s": {"electrons_per_atom": 1.8, "centre_eV": -10.37, "lower_mark_eV": -11.0, "upper_mark_eV": -9.4}, "Te 5p": {"electrons_per_atom": 4.7, "centre_eV": -1.93, "lower_mark_eV": -3.4, "upper_mark_eV": -0.7}}, "states_at_the_fermi_level_per_eV_per_atom": 0.15, "mean_states_per_eV_per_atom_in_ranges_from_the_fermi_level": {"−1.5 to 0 eV": 0.9, "−0.3 to 0 eV": 0.22, "0 to 0.3 eV": 0.15, "0 to 1.5 eV": 0.093}, "shares_at_the_fermi_level_percent": {"Te 5p": 84, "Sc 3d": 9, "Cr 3d": 4, "the rest": 2}, "states_at_the_fermi_level_per_eV_per_atom_of_its_element": {"Sc 3d": 0.07, "Cr 3d": 0.086, "Te 5s": 0.001, "Te 5p": 0.25}}, "structure": {"cell": {"a": 8.228, "c": 25.143}, "sites": [["K", "9d", 0.5, 0, 0.5], ["Sc", "9e", 0.5, 0, 0], ["Cr", "3a", 0, 0, 0], ["Te", "6c", 0, 0, 0.266], ["Te", "18h", 0.1609, 0.8391, 0.0647]], "relaxed_in": "r²SCAN+rVV10", "starting_structure": "a calculated one from the Alexandria database"}, "ground_state": {"method": "r²SCAN+rVV10", "program": "our DFT code", "energy_above_hull_meV_per_atom": 46, "magnetic_order": "antiferromagnetic"}, "notes_on_the_results": {"notes": ["Part of Sc 3d lies far down, among the s bands, which pull its lower mark down to −6.6 eV, and can pull its centre too, which comes out at −1.92 eV, so neither is given as a value.", "Within 1.5 eV of the Fermi level the density of states, per eV and atom and averaged over about 0.1 eV, is highest (1.82) at −1.35 eV. It stays above half of that from −2.18 to −0.78 eV, which reaches beyond those 1.5 eV. Unaveraged, it is under 0.002, as in a gap or a very light band, from about +0.58 to +1.23 eV.", "The remaining notes are on the crystal's structure and ground state.", "The ground state's Fermi level lies about 0.6 eV below a gap of about 0.7 eV, with 2 holes between them for every 30 atoms.", "Spin–orbit coupling takes the ground state's density of states at the Fermi level from 0.15 to 0.20 per eV per atom."]}, "run_times": {"this_property": ["Our DFT code, r²SCAN+rVV10 single point with density of states (30 atoms, 75 k-points, 405-point k-mesh for the density of states, spin-polarised): 8.4 min on 16 vCPUs (Intel Xeon)."]}}